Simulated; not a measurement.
{"formula": "Ni2PdZn8", "space_group": "Cmmm", "property": "plasma frequency and Fermi velocity", "method": {"name": "r²SCAN", "program": "The DFT code and BoltzTraP2 26.3.1", "known_error": "In our tests on 28 metals, its plasma frequencies missed the measured ones by 13% in the median and were mostly too high, most of all in the magnets Fe and FeSn, at 1.7 and 2.6 times the measured."}, "notes": ["BoltzTraP2 interpolated the bands from 4225 irreducible k-points. The sums over the Fermi surface are at 300 K, without spin–orbit coupling. The plasma frequency is Drude's, unscreened. All electrons are taken to have one mean free path λ, which isn't calculated. Correlations that make electrons heavier are left out."], "structure": {"cell": {"a": 7.634, "b": 9.799, "c": 4.031}, "sites": [["Ni", "4i", 0, 0.1219, 0], ["Pd", "2c", 0.5, 0, 0.5], ["Zn", "4h", 0.1625, 0, 0.5], ["Zn", "4j", 0, 0.2441, 0.5], ["Zn", "8p", 0.1722, 0.3647, 0]], "relaxed_in": "r²SCAN", "starting_structure": "a calculated one from the Alexandria database"}, "values": {"plasma_frequency_eV": 6.34, "rms_fermi_velocity_1e5_m_per_s": 7.64, "resistivity_times_mean_free_path_1e-16_ohm_m2": 9.84, "lowest_plasma_frequency_eV": 6.08, "highest_plasma_frequency_eV": 6.76, "resistivity_times_mean_free_path_along_best_axis_1e-16_ohm_m2": 8.93, "resistivity_times_mean_free_path_along_worst_axis_1e-16_ohm_m2": 10.5}, "ground_state": {"method": "r²SCAN", "program": "dft", "energy_above_hull_meV_per_atom": 69, "magnetic_order": "none"}, "notes_on_the_results": {"notes": ["The plasma frequency is 6.76 eV along c, 6.17 along a and 6.08 along b, with a root mean square of 6.34. On their own k-mesh, these sums have 0.36 states per eV and atom at the Fermi level.", "The resistivity times λ is 8.93 × 10⁻¹⁶ Ω m² along c, 10.2 along b and 10.5 along a, with a harmonic mean of 9.84."]}, "run_times": {"this_property": ["r²SCAN single point with band energies, 11 runs (11 atoms, 288 k-points): from 12 s (bands at 90 k-points) to 47 s (bands at 1,539 k-points) on 16 vCPUs (Intel Xeon), summing to 5.0 min.", "BoltzTraP2, band interpolation and Boltzmann transport, 4 runs (11 atoms, 7 bands): from 13 s (90 irreducible k-points) to 19 s (1,539 irreducible k-points) on 4 vCPUs (Intel Xeon), summing to 63 s.", "BoltzTraP2, band interpolation and Boltzmann transport (11 atoms, 7 bands, 4,225 irreducible k-points): 68 s on 32 vCPUs (Intel Xeon).", "Together these used 2.0 vCPU-hours."]}}